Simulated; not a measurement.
{"formula": "Sc6AsS5", "space_group": "C2/m", "property": "pair of antisites", "of": {"defect": "As and Sc on each other's sites", "ends_as": "another defect, in which an exchanged atom lies far from the site that it was given", "charge": 0}, "method": {"name": "r²SCAN supercell, relaxed in a fixed cell", "program": "dft", "known_error": "It wasn't checked against measurement; in our tests larger cells changed it by up to 0.52 eV, and may change it by more where the two atoms aren't neighbours or leave their sites."}, "notes": ["Two nearby atoms of unlike elements, from among As and Sc, were exchanged in a supercell of 48 atoms that repeats every 9.8 Å, and all atoms were relaxed in the fixed cell.", "An element's sites are numbered in the order in which the structure lists them."], "caution": "Some of these results are doubtful; see the notes after them.", "values": {"energy_to_exchange_two_nearby_atoms_eV": 6.31}, "structure": {"cell": {"a": 6.437, "b": 11.146, "c": 6.441, "beta": 109.44}, "sites": [["Sc", "4i", 0.2518, 0, 0.7469], ["Sc", "8j", 0.2474, 0.3325, 0.747], ["As", "2a", 0, 0, 0], ["S", "2d", 0, 0.5, 0.5], ["S", "4g", 0, 0.333, 0], ["S", "4h", 0, 0.1662, 0.5]], "relaxed_in": "r²SCAN", "starting_structure": "a calculated one from the Alexandria database"}, "ground_state": {"method": "r²SCAN", "program": "dft", "energy_above_hull_meV_per_atom": 12, "magnetic_order": "none"}, "notes_on_the_results": {"notes": ["The cheapest pair that stays exchanged is As–Sc2 (4.54 Å), whose exchange takes 6.31 eV.", "The exchanged Sc ends 2.0 Å and the exchanged As ends 3.0 Å from the site that it was given, so the energy is that of what the swap turns into, and not of a plain pair of antisites. The distances that shorten by 0.4 Å or more, to under 3.6 Å, are 1 Sc–Sc from 3.71 to 2.76 Å, 2 S–Sc from 3.72 to 2.35 Å, 1 S–Sc from 5.89 to 2.45 Å, 3 Sc–Sc from 3.72 to 3.15 Å, 1 As–Sc from 5.87 to 2.66 Å, 4 As–Sc from 3.71 to 2.69 Å and 12 more, which may include new bonds. In all, 1 As, 2 Sc and 1 S move by 1.4 to 4.0 Å.", "A learned potential (PET-OMat) gave DFT its first guesses. It also pushed the atoms around this pair to look for other minima, and the lowest that it reached in that way led DFT to a higher form. Also relaxed: As–Sc1 (4.54 Å) from a pushed guess, 0.75 eV higher; As–Sc2 (4.54 Å) from a pushed guess, 3.64 eV higher; As–Sc1 (4.54 Å) from its first guess, 4.07 eV higher. That comparison is only on the relaxation's coarser k-points. As–Sc1 (2.65 Å) and As–Sc2 (2.65 Å) don't count, since on relaxing one of the two atoms goes back to its own site. But the exchange of As–Sc1 (2.65 Å) then leaves another defect, with an atom of Sc 1.4 Å from the nearest Sc site. That takes only about 5.9 eV, on the relaxation's k-points and with no further check, so the crystal may disorder more easily than its swap suggests."]}, "run_times": {"this_property": ["The learned potential PET-OMat, relaxations of a supercell with an antisite pair, 2 runs (48 atoms, 2 defect positions): 35 to 71 s each on 16 vCPUs (AMD EPYC).", "r²SCAN relaxation in a fixed cell, 11 runs (48 atoms, 24 k-points): from 49 s (7 steps) to 15 min (spin-polarised, 32 steps) on 16 vCPUs (AMD EPYC), summing to 47 min.", "r²SCAN single point, 11 runs: from 18 s (12 atoms, 720 k-points) to 4.2 min (48 atoms, 180 k-points) on 16 vCPUs (AMD EPYC), summing to 21 min.", "r²SCAN single point (12 atoms, 96 k-points): 14 s on 4 vCPUs (AMD EPYC).", "Together these used 19 vCPU-hours.", "Its runs, timed or not, include those on the perfect crystal."]}}